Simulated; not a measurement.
{"formula": "Ca5GaGe2", "space_group": "I4/mcm", "property": "orbital make-up of the electronic states", "method": {"name": "r²SCAN, with Löwdin's projections of the states", "program": "our DFT code", "known_error": "In our tests on 61 crystals, our DFT code and VASP agreed within 0.05 eV on a centre and 1 point on a share nine times in ten, but another choice of orbitals often changes a share by 10 to 60% of itself, and typically moves a centre by 0.1 eV, or by 0.3 for an early metal's d and 0.7 for a metal's p."}, "notes": ["Our DFT code projects the states on free atoms' orbitals, made orthogonal by Löwdin's method, and our own script averages over energy, so counts and shares are approximate.", "A shell's centre is the mean energy of the middle 80% of its filled states, over all its element's atoms, and its marks are the means around their 10% and 90% points. Its count includes its share of the bonds, so a formally empty shell has one too.", "Energies are from the Fermi level, and states are counted down to −17 eV. A shell may have gaps between its marks, so its centre is a mean and needn't be a level. Weight in a distant band can pull a mark far out, and the centre too.", "Densities of states are of both spins, and are converged to about 5%, except beside narrow peaks and in dips. Those at the Fermi level are averaged over about 0.1 eV, so beside a steep edge they take in its tail.", "The rest of the states lies in shells that aren't named, such as most elements' outer s, or in no orbital, as between the atoms. Most metals' empty p shells aren't projected on, so their neighbours' counts and shares take in part of that weight.", "The empty d shell of Ca is projected on for the shares, and not for the counts.", "The d shell of Ca is wide enough to take in part of the neighbours' states, so its weight at the Fermi level can be too high."], "caution": "The crystal's structure or ground state is in some doubt; see the notes after the results.", "structure": {"cell": {"a": 7.749, "c": 14.995}, "sites": [["Ca", "4c", 0, 0, 0], ["Ca", "16l", 0.1767, 0.6767, 0.1395], ["Ga", "4a", 0, 0, 0.25], ["Ge", "8h", 0.3838, 0.8838, 0]], "relaxed_in": "r²SCAN", "starting_structure": "a calculated one from the Alexandria database"}, "values": {"filled_shells": {"Ga 4s": {"electrons_per_atom": 1.7, "centre_eV": -5.63, "lower_mark_eV": -6.1, "upper_mark_eV": -3.8}, "Ga 4p": {"electrons_per_atom": 3.4, "centre_eV": -0.88, "lower_mark_eV": -2.1, "upper_mark_eV": -0.2}, "Ge 4s": {"electrons_per_atom": 1.6, "centre_eV": -7.93, "lower_mark_eV": -9.4, "upper_mark_eV": -5.1}, "Ge 4p": {"electrons_per_atom": 4.0, "centre_eV": -1.67, "lower_mark_eV": -3.7, "upper_mark_eV": -0.3}}, "states_at_the_fermi_level_per_eV_per_atom": 0.41, "mean_states_per_eV_per_atom_in_ranges_from_the_fermi_level": {"−1.5 to 0 eV": 0.75, "−0.3 to 0 eV": 0.72, "0 to 0.3 eV": 0.43, "0 to 1.5 eV": 0.4}, "shares_at_the_fermi_level_percent": {"Ca 3d": 41, "Ga 4p": 31, "Ge 4p": 22, "the rest": 6}, "states_at_the_fermi_level_per_eV_per_atom_of_its_element": {"Ca 3d": 0.27, "Ga 4s": 0.003, "Ga 4p": 1.01, "Ge 4s": 0.002, "Ge 4p": 0.36}}, "ground_state": {"method": "r²SCAN", "program": "our DFT code", "energy_above_hull_meV_per_atom": 57, "magnetic_order": "antiferromagnetic"}, "notes_on_the_results": {"notes": ["Within 1.5 eV of the Fermi level the density of states, per eV and atom and averaged over about 0.1 eV, is highest (0.89) at −0.30 eV. It stays above half of that from −1.63 to −0.03 eV, which reaches beyond those 1.5 eV. Within 1.5 eV of the Fermi level it is lowest (0.14) at +0.50 eV.", "The remaining notes are on the crystal's structure and ground state.", "DFT often gives a metal weak moments that the real one lacks, so this one's may not be real."]}, "run_times": {"this_property": ["Our DFT code, r²SCAN single point with density of states, 2 runs (32 atoms, 75 k-points, 405-point k-mesh for the density of states, spin-polarised): 1.8 to 2.2 min each on 16 vCPUs (AMD EPYC).", "Of these, the runs added for the analysis of the shells (methods run: r²SCAN) used 35 vCPU-minutes.", "Of these, the runs added for the analysis of the Fermi level (methods run: r²SCAN) used 28 vCPU-minutes.", "A calculation may also rest on runs that weren't added for it."]}}